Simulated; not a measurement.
{"fragment": "RuO4", "formula": "RuO4", "covered_by": "H*, 12 in the cell, or 12.3 a nm²", "face": "CsCl-type RuSi(110)", "about": "Part of a network of reactions for the thermal atomic layer deposition of RuSi on itself. The slab was cut from the crystal at rev-vdW-DF2's lattice (a = 2.931 Å), and is 6.3 Å thick, with its lowest 50% of atoms held and Ru and Si outermost. In rev-vdW-DF2 it had the lowest surface energy of 8 endings of 5 low-index faces that aren't polar, each in its smallest cell, at chemical potentials midway between those of the film's equilibria with its two neighbouring solids. In rev-vdW-DF2's tests of this slab with Cl, CO and an adatom, a finer k-mesh than the energies' moved an energy of adsorption by up to 0.03 eV (1.5%), a wider cell (where the site was the same) by 0.02 eV (1.1%), and more held layers by 0.04 eV (2.2%), where the percentages are of those energies' mean size. The film is taken to be this form of the crystal, though it may grow in another, or be amorphous.", "method": "Plane-wave PAW DFT in our DFT code. rev-vdW-DF2 made the structures and vibrations, from starts that learned potentials proposed, and r²SCAN+rVV10, optB88-vdW and RPBE are single points on those structures. optB88-vdW is close kin to rev-vdW-DF2, so their agreement shows little. RPBE has no dispersion, so it binds large fragments too weakly, to the slab and to each other. A star marks what is adsorbed. Energies are electronic, with no zero-point energy unless they say so. PET-MAD ran with D3 dispersion. The slab is Ru32Si32, with its lowest 32 atoms held, in a cell of 0.97 nm² by 22.5 Å, with a dipole correction. Its k-mesh is 2×2 shifted for structures and 3×3 for energies, which are extrapolated from a Gaussian smearing of 0.2 eV. Each energy had a search for lower electronic states. rev-vdW-DF2's also tested for a magnet, and the other methods have spin only where it found one. In a bond or a structure the slab's atoms are marked (s) and the layer's (l), and z is from the slab's highest atom under the layer alone. Atoms count as bonded within 1.22 times the sum of their covalent radii plus 0.1 Å, and hollows of different stacking aren't told apart. Wavenumbers are with the slab held still, so by the reduced mass the stretch of a bond to one of its atoms is too low, by up to about half where that atom is much the lighter. The layer is held still too, so the stretch of a heavy atom's bond to one of its light atoms can be several times too low. The layer's copies are spectators, and whatever the equation names is added to them. Every structure has that same count, which stay whole on the slab but are arranged anew, and its energy is taken against the layer alone, as its own search arranged it, which needn't be the lowest way. What is added can squeeze the spectators into the rest of a small cell, which can cost more than on a wide face at this coverage. Only a metal atom that is added, bare or in a complex, may bond to spectators, and not if one of its ligands is their like. Any other bond to one counts as another species, and so as another step. Whether such a layer would form, or last at a process's temperature, isn't tested here.", "the_layer_alone_in_rev-vdW-DF2": {"copies_by_their_bonds": {"H to 1 Ru": 12}}, "known_errors": ["Against 9 binding energies of H, O and small molecules on Ru, Rh and Ir, derived from measurements, the mean absolute error was 0.33 eV (29% of the mean size) in rev-vdW-DF2, 0.49 (43%) in r²SCAN+rVV10, 0.33 (29%) in optB88-vdW and 0.29 (25%) in RPBE. In rev-vdW-DF2, all of them were too strong. RPBE's error is mostly that of NH₃ and two alkanes, which it binds too weakly or not at all. In rev-vdW-DF2, 7 differences between them of over 0.2 eV (0.61 on average) were 25% off, and 100% had the right sign. So rev-vdW-DF2 missed our pass mark (0.2 eV and 25%, with differences under 50% off and 85% right in sign). Trends between faces are barely tested. No measured case had a halogen, a precursor or a large ligand, or was on Mo or a compound.", "In all 26 whole reactions that were checked against tabulated enthalpies (of metal halides, carbonyls and RuO₄), all four methods put the way from the gaseous precursor to the film too far uphill, by a mean 1.6 to 1.9 eV a molecule (47% to 57% of the mean size). Their spread doesn't show this error, and how it's shared among the steps is unknown.", "That check is of clean faces. Among spectators only two values were checked, water's binding among O on Ru and CO's barrier to burning among O on Rh (with 0.44 of a layer, against the measured 0.5), and the mean absolute error was 0.18 eV (20% of the mean size) in rev-vdW-DF2, 0.33 (37%) in r²SCAN+rVV10, 0.18 (21%) in optB88-vdW and 0.27 (30%) in RPBE. These are too few for a pass.", "A lower arrangement may exist. A fragment that is no step's reactant has seldom had such a start.", "Of 161 random states and tops on covered faces, a search twice as long from another seed found one lower by over 0.1 eV for 29 (18%), by 1.12 eV at most, and only a higher one for 25. It found one for 1 of the 2 that had none.", "In 14 random cases with no spin in the narrower cells, VASP's r²SCAN+rVV10 gave the saddles' heights over their two ends within 0.008 eV of this program's on average (1.0% of their mean size), and 0.04 eV at worst."], "search": "The learned potential PET-MAD relaxed 56 starts, and then 32 changes to the lowest. The starts brought the free molecule down onto the layer or into a hole in it, or took its poses from the clean face, so a lower form may lie behind a barrier. Some were set aside, as two spectators came within bonding distance (18 starts); a spectator rose out of contact with the slab (2 starts); it bonded to a spectator (1 start). Another learned potential relaxed the lowest again. DFT relaxed 5 of the proposed structures.", "reaction": "RuO4(g) → RuO4*", "its_energy_eV": {"covered": {"rev-vdW-DF2": -4.45, "r²SCAN+rVV10": -5.49, "optB88-vdW": -4.73, "RPBE": -2.69, "range": "2.80 eV, 65% of their mean size (1.04 eV without RPBE)", "signs": "agree"}, "clean": {"rev-vdW-DF2": -4.74, "r²SCAN+rVV10": -5.44, "optB88-vdW": -5.25, "RPBE": -3.15}}, "rise_from_the_clean_face_eV": {"rev-vdW-DF2": 0.29, "r²SCAN+rVV10": -0.05, "optB88-vdW": 0.52, "RPBE": 0.46, "range": "0.57 eV, 173% of their mean size (0.57 eV without RPBE)", "signs": "differ"}, "entrance": "PET-MAD pressed the molecule through the layer onto the slab and lifted it off in several ways, and DFT relaxed only the highest point of the lowest one or two, with the height of its centre held and springs that keep its bonds from stretching far, which can raise it. A point whose layer then moved by over 0.8 Å is passed over, so the easiest way in may be lower. It lay 2.4 Å from the slab, and at -0.05 eV against the free molecule in rev-vdW-DF2. So no clear barrier over the gas was seen, but the potential may hide one further in. In rev-vdW-DF2 it takes 0.8 eV/Å to hold it there, so it's on a steep slope, and the top lies elsewhere. The layer moved by up to 0.6 Å in that relaxation, so a point further in may lie higher.", "in_rev-vdW-DF2": {"bonded": "Ru to 1 Ru and 2 Si; O to 1 Ru and 1 Si (×2); O to 1 Si (×2)", "bonded_on_the_clean_face": "Ru to 1 Ru and 3 Si; O to 1 Si (×4)", "bonds_to_the_slab_Å": {"Ru1–Ru(s)": [2.37], "Ru1–Si(s)": [2.89, 2.89], "O2–Si(s)": [1.69], "O2–Ru(s)": [2.26], "O3–Si(s)": [1.69], "O3–Ru(s)": [2.26], "O4–Si(s)": [1.67], "O5–Si(s)": [1.67]}, "own_bonds_Å": {"Ru1–O2": 2.09, "Ru1–O3": 2.09, "Ru1–O4": 1.98, "Ru1–O5": 1.98}, "bader_charge_e": -3.88, "bader_charges_e": {"Ru1": 1.22, "O2": -1.29, "O3": -1.29, "O4": -1.27, "O5": -1.27}, "work_function_eV": {"the_layer_alone": 5.13, "with_it": 5.43}, "moment_of_the_cell_μB": 1.92, "to_the_nearest_spectators_Å": ["O2–H(l) 2.30", "O3–H(l) 2.30", "O5–H(l) 2.34"], "structure_Å": "Ru1 0.00 0.00 1.95; O2 0.22 -2.03 1.49; O3 -1.99 -0.47 1.49; O4 -0.53 1.88 2.25; O5 1.95 0.13 2.25; Si(s) -0.56 2.55 0.72; Si(s) 2.59 0.33 0.72; Ru(s) 0.24 0.33 -0.38; Si(s) 1.18 -2.20 0.12; Ru(s) -1.40 -1.97 -0.09; Si(s) -2.46 0.38 0.12; H(l) 1.08 -4.16 1.34; H(l) -4.27 -0.37 1.34; H(l) 2.90 -1.85 1.44"}, "doubts": ["Some of these results are doubtful; see the notes after them."], "notes_on_the_results": {"doubts": ["RuO4*, with the layer, moves an atom of the slab by about 0.82 Å, so it doesn't simply lie on the face as that was cut.", "In rev-vdW-DF2 3 of 5 starts of RuO4* didn't stay as they were. The lowest of those bonded to a spectator, or changed or pushed off one, 0.34 eV below the given state, which may be short-lived."]}, "run_times": ["a search for a fragment's layers with the learned potential PET-MAD (87 atoms): 1,477 s on 16 vCPUs (AMD EPYC).", "anneals by molecular dynamics, and relaxations with a learned potential, and not DFT (76 atoms): 94 s on one shared H100.", "relaxations with a learned potential, and not DFT, 2 runs (76 to 81 atoms): 1 to 2 s each on one shared H100.", "rev-vdW-DF2 relaxation of a slab in our DFT code, 10 runs (76 to 81 atoms): 40 to 410 s each on 16 vCPUs (AMD EPYC, Intel Xeon).", "rev-vdW-DF2 single point on a slab in our DFT code, with a search for lower electronic states, 6 runs (76 to 81 atoms): 12 to 343 s each on 16 vCPUs (AMD EPYC).", "a search for a fragment's poses with the learned potential PET-MAD (69 atoms): 802 s on 16 vCPUs (AMD EPYC).", "a search for a fragment's poses among spectators with the learned potential PET-MAD (81 atoms): 454 s on 16 vCPUs (Intel Xeon).", "r²SCAN+rVV10 single point on a slab in our DFT code, with a search for lower electronic states, 4 runs (76 to 81 atoms): 75 to 282 s each on 16 vCPUs (AMD EPYC, Intel Xeon).", "optB88-vdW single point on a slab in our DFT code, with a search for lower electronic states, 4 runs (76 to 81 atoms): 36 to 185 s each on 16 vCPUs (AMD EPYC).", "RPBE single point on a slab in our DFT code, with a search for lower electronic states, 4 runs (76 to 81 atoms): 24 to 124 s each on 16 vCPUs (AMD EPYC).", "rev-vdW-DF2 force constants of an adsorbate by finite differences in our DFT code (81 atoms): 415 s on 16 vCPUs (AMD EPYC).", "rev-vdW-DF2 relaxation with a molecule's height held in our DFT code, with the learned potential PET-MAD choosing the steps (81 atoms): 186 s on 16 vCPUs (Intel Xeon)."]}